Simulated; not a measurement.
{"material": "amorphous SiO₂/largely crystalline HfO₂ with an oxide layer of 75% Ac and 25% Mg", "family": "dipole layers between amorphous silica and largely crystalline hafnia", "design": {"dopant": "Mg", "codopant": "Ac", "share": 75}, "added_cations_1e14_per_cm2": {"Ac": 5.44, "Mg": 1.81}, "method": "Learned potentials made this structure. NEP89 quenched the two films, and PET-MAD relaxed them, and then, with every mass set to 25 u, melted the middle of the stack at 5000 K, held it at 3200 K for 4.5 ps, cooled it to 1400 K in 9 ps and then to 100 K, and relaxed it. r²SCAN at 500 eV (PAW, Γ point, dipole correction) then relaxed it for up to 12 steps, towards 0.12 eV/Å. Atoms tagged 0 stayed where the potentials put them, and those tagged 2 moved as one body. The undoped stacks' and crystalline oxides' values were calculated beforehand in the DFT code, with the same PAW files. A threshold shift is the vacuum step of a blank, which is the same stack with a layer of HfO₂, less this stack's.", "check_against_measurements": "This method missed its check: for six elements, differences between mean shifts were 0.32 V off, where 0.25 was allowed and predicting no change gives 0.44. That supports a large change's direction, and not its size. The other quantities are unchecked. No measured shift was compared for Ac.", "limits": "There is no silicon channel, gate metal or fixed charge, and the layer was put at the interface by hand. The potentials have no explicit long-range electrostatics. PET-MAD's energies favour large dipoles more than r²SCAN's do, so it probably exaggerates differences between layers. The slab's free faces can set its gap. The melt's height is fixed by an assumed volume for each oxide, which the added thickness mostly repeats.", "note": "This is one small glass. Its step scatters from glass to glass by 0.6 to 1.2 V, depending on the layer, so only the mean of many is a prediction. A state's shares are as the DFT code divides it among the atoms, and another division would give other shares.", "zero_of_the_shifts": "The blank only adds HfO₂ to HfO₂, which should shift nothing, yet its vacuum step lies 0.26 ± 0.05 V from that of the stack with no layer, for an unknown cause. So the zero of these shifts is unsure by about that much, and those from the blank were mostly more negative than the measured ones.", "threshold_shift_of_all_cells_V": {"mean": -0.437, "standard_error": 0.076, "cells": 127, "mean_from_the_stack_with_no_layer": -0.168}, "r2SCAN": {"vacuum_step_hafnia_less_silica_eV": 0.755, "slab_gap_eV": 3.225, "highest_filled_state_shares": {"O": 0.95, "Si": 0.0, "Hf": 0.04, "Ac": 0.0, "Mg": 0.0}, "lowest_empty_state_shares": {"O": 0.72, "Si": 0.22, "Hf": 0.0, "Ac": 0.05, "Mg": 0.01}, "threshold_shift_V": -2.045, "largest_force_left_eV_per_angstrom": 0.103, "dopants": {"Ac": {"effective_coordination_number": 5.37, "oxygen_bond_angstrom": 2.493, "share_of_its_oxygens_on_Si": 0.4, "share_of_its_oxygens_on_Hf": 0.56}, "Mg": {"effective_coordination_number": 4.33, "oxygen_bond_angstrom": 2.055, "share_of_its_oxygens_on_Si": 0.56, "share_of_its_oxygens_on_Hf": 0.44}}, "Si_O_Si_bridges": 43, "oxygens_on_one_Si": 10, "O_O_bonds": 0}, "structure_from_the_learned_potentials": {"cell_angstrom": [10.5, 10.5, 30.0], "elements": "O Si O Si O O O Si Si Si Si O O O O O O O Si O O O O O O O O Si Si O O O Si Si Si Si O O O O O Si O Si Si O O Si O O O Si Si Si O O Si O O O O O O O O O O Si Si O O Si O O O Hf Hf O O O O Hf Hf O O Hf O O O Hf Hf O Hf O O O O O O Hf Hf Hf O Hf Hf O O O O O O O O O Hf Hf Hf O O O O Hf Hf O O O Hf O O Hf O Hf Hf O Hf O O O O Hf O O O O O O Ac Ac Mg Ac O Ac Ac O O O Mg O Ac O O O O", "tags": "0001110010001000011100110010001011000011000011100001111111001111101111101221112211222212211111211122221112111111111222212222221111212121221222221111111111111111111", "positions_angstrom": [[5.39, 8.342, 6.077], [2.246, 3.444, 6.16], [2.34, 6.485, 8.145], [3.752, 8.809, 11.225], [9.741, 4.853, 16.278], [6.101, 1.436, 14.807], [1.194, 2.421, 5.443], [0.856, 8.887, 6.659], [8.977, 4.363, 9.75], [4.861, 2.137, 6.775], [2.404, 6.354, 6.516], [0.125, 1.775, 7.768], [0.57, 6.727, 10.174], [1.341, 10.381, 6.221], [5.27, 7.155, 8.392], [6.27, 3.005, 6.787], [5.158, 4.375, 8.635], [3.803, 2.72, 10.707], [2.823, 1.371, 10.891], [6.268, 4.049, 14.001], [3.773, 2.955, 5.868], [7.704, 4.504, 8.671], [0.695, 10.33, 14.061], [3.642, 7.579, 15.367], [3.962, 6.274, 6.147], [1.108, 8.76, 8.256], [2.65, 8.049, 10.312], [6.443, 4.4, 7.64], [5.823, 9.786, 6.69], [7.312, 9.922, 6.101], [8.004, 0.399, 10.662], [1.628, 7.661, 5.92], [4.718, 8.0, 14.243], [7.543, 1.933, 10.996], [0.986, 2.712, 8.748], [5.941, 8.342, 9.248], [6.418, 5.698, 6.648], [5.719, 9.681, 8.319], [3.513, 10.426, 10.932], [3.123, 0.579, 14.687], [4.353, 1.982, 8.326], [0.433, 1.247, 6.264], [5.031, 0.62, 6.217], [8.786, 10.09, 6.654], [1.791, 1.027, 13.913], [5.224, 8.463, 10.672], [3.886, 8.406, 12.821], [1.553, 7.498, 9.158], [9.752, 8.802, 6.391], [9.444, 0.815, 5.802], [1.853, 4.984, 5.825], [5.097, 5.076, 14.571], [9.707, 7.219, 10.965], [6.735, 10.403, 15.292], [2.114, 1.544, 12.345], [4.977, 4.846, 16.175], [7.039, 2.559, 14.086], [6.271, 2.364, 10.093], [0.121, 3.906, 9.395], [8.699, 10.322, 8.269], [7.502, 8.341, 9.564], [8.882, 5.795, 10.568], [5.64, 9.246, 14.74], [9.686, 8.789, 10.378], [1.627, 1.712, 9.86], [2.088, 3.343, 7.759], [9.501, 7.479, 12.543], [8.484, 9.652, 9.717], [4.907, 2.949, 9.479], [8.661, 3.075, 10.691], [7.209, 2.058, 12.553], [5.295, 6.881, 6.79], [5.737, 2.177, 18.611], [7.723, 0.589, 24.553], [7.395, 9.339, 22.74], [4.66, 5.825, 20.428], [7.178, 0.522, 18.898], [0.748, 7.57, 20.886], [10.164, 0.594, 24.502], [4.866, 9.346, 22.543], [3.445, 0.578, 20.64], [2.021, 4.085, 19.201], [1.033, 4.089, 23.028], [2.472, 4.088, 24.555], [4.913, 7.594, 24.502], [8.869, 5.84, 24.128], [3.119, 9.33, 18.768], [7.723, 4.089, 24.557], [2.146, 2.339, 22.741], [9.734, 2.374, 20.365], [7.192, 7.723, 19.296], [3.47, 4.095, 20.625], [10.188, 6.536, 17.124], [6.003, 0.638, 20.782], [2.473, 0.588, 24.555], [0.645, 9.278, 18.892], [8.536, 2.088, 18.378], [0.683, 0.598, 20.827], [7.395, 2.341, 22.741], [3.618, 5.839, 24.13], [3.618, 9.338, 24.128], [6.283, 4.091, 23.03], [8.55, 6.461, 18.279], [9.813, 5.838, 20.515], [9.776, 9.4, 20.401], [2.145, 9.339, 22.74], [5.922, 6.14, 18.857], [6.011, 7.596, 20.959], [5.888, 9.27, 18.963], [8.722, 4.174, 20.183], [3.219, 5.869, 18.847], [5.965, 4.072, 20.757], [0.619, 2.452, 18.911], [5.631, 6.591, 14.072], [4.668, 2.339, 20.402], [1.032, 0.59, 23.029], [8.869, 2.34, 24.13], [10.164, 4.095, 24.499], [10.118, 2.346, 22.544], [8.416, 9.328, 18.839], [7.724, 7.589, 24.554], [1.033, 7.59, 23.027], [8.868, 9.339, 24.129], [2.473, 7.588, 24.553], [10.117, 9.349, 22.543], [10.116, 5.848, 22.543], [4.566, 9.375, 20.444], [2.221, 4.054, 17.078], [8.654, 0.661, 20.52], [2.019, 7.609, 19.291], [2.145, 5.838, 22.74], [1.954, 0.566, 19.203], [6.282, 7.59, 23.029], [3.5, 7.605, 20.677], [6.282, 0.589, 23.028], [0.582, 5.794, 18.947], [7.396, 5.839, 22.742], [10.164, 7.594, 24.499], [8.697, 7.564, 20.691], [3.618, 2.338, 24.13], [4.868, 2.345, 22.546], [4.913, 4.093, 24.501], [4.914, 0.591, 24.501], [4.866, 5.848, 22.545], [9.925, 7.644, 15.459], [10.441, 4.804, 13.131], [1.892, 4.131, 12.625], [8.713, 5.598, 14.138], [3.236, 5.86, 16.807], [7.138, 4.171, 18.319], [1.804, 0.852, 17.125], [1.954, 9.225, 16.034], [3.8, 2.3, 16.513], [0.71, 4.12, 20.906], [8.39, 2.946, 14.845], [6.78, 0.138, 16.876], [9.587, 9.05, 13.995], [1.661, 7.178, 17.2], [10.283, 2.469, 16.477], [3.675, 4.717, 13.931], [8.138, 10.129, 14.592], [3.17, 2.312, 18.896], [1.334, 2.483, 14.49]]}, "structure_after_r2SCAN": {"cell_angstrom": [10.5, 10.5, 30.0], "elements": "O Si O Si O O O Si Si Si Si O O O O O O O Si O O O O O O O O Si Si O O O Si Si Si Si O O O O O Si O Si Si O O Si O O O Si Si Si O O Si O O O O O O O O O O Si Si O O Si O O O Hf Hf O O O O Hf Hf O O Hf O O O Hf Hf O Hf O O O O O O Hf Hf Hf O Hf Hf O O O O O O O O O Hf Hf Hf O O O O Hf Hf O O O Hf O O Hf O Hf Hf O Hf O O O O Hf O O O O O O Ac Ac Mg Ac O Ac Ac O O O Mg O Ac O O O O", "tags": "0001110010001000011100110010001011000011000011100001111111001111101111101221112211222212211111211122221112111111111222212222221111212121221222221111111111111111111", "positions_angstrom": [[5.39, 8.342, 6.077], [2.246, 3.444, 6.16], [2.34, 6.485, 8.145], [3.722, 8.866, 11.158], [9.182, 5.048, 16.043], [5.64, 1.494, 14.46], [1.194, 2.421, 5.443], [0.856, 8.887, 6.659], [8.971, 4.361, 9.735], [4.861, 2.137, 6.775], [2.404, 6.354, 6.516], [0.125, 1.775, 7.768], [0.606, 6.715, 10.212], [1.341, 10.381, 6.221], [5.27, 7.155, 8.392], [6.27, 3.005, 6.787], [5.158, 4.375, 8.635], [3.859, 2.736, 10.701], [2.857, 1.408, 10.865], [5.716, 4.077, 13.549], [3.773, 2.955, 5.868], [7.704, 4.504, 8.671], [0.388, 10.391, 13.759], [3.357, 7.627, 15.245], [3.962, 6.274, 6.147], [1.108, 8.76, 8.256], [2.668, 8.104, 10.206], [6.443, 4.4, 7.64], [5.823, 9.786, 6.69], [7.312, 9.922, 6.101], [8.05, 0.382, 10.67], [1.628, 7.661, 5.92], [4.449, 8.038, 14.144], [7.533, 1.918, 10.922], [0.986, 2.712, 8.748], [5.941, 8.342, 9.248], [6.418, 5.698, 6.648], [5.719, 9.681, 8.319], [3.556, 10.475, 10.835], [2.8, 0.608, 14.544], [4.353, 1.982, 8.326], [0.433, 1.247, 6.264], [5.031, 0.62, 6.217], [8.786, 10.09, 6.654], [1.501, 1.072, 13.725], [5.212, 8.471, 10.662], [3.667, 8.463, 12.719], [1.553, 7.498, 9.158], [9.752, 8.802, 6.391], [9.444, 0.815, 5.802], [1.853, 4.984, 5.825], [4.639, 5.136, 14.237], [9.672, 7.23, 10.893], [6.383, 10.54, 15.008], [2.024, 1.566, 12.219], [4.506, 4.815, 15.825], [6.575, 2.678, 13.858], [6.333, 2.297, 9.908], [0.121, 3.906, 9.395], [8.699, 10.322, 8.269], [7.502, 8.348, 9.557], [8.859, 5.846, 10.403], [5.399, 9.264, 14.572], [9.752, 8.768, 10.222], [1.683, 1.727, 9.795], [2.088, 3.343, 7.759], [9.24, 7.606, 12.38], [8.505, 9.644, 9.711], [4.932, 2.938, 9.472], [8.672, 3.043, 10.628], [7.043, 2.126, 12.402], [5.295, 6.881, 6.79], [5.187, 2.318, 18.265], [7.093, 0.755, 24.197], [6.765, 9.505, 22.384], [4.098, 5.975, 20.07], [6.645, 0.686, 18.598], [0.137, 7.74, 20.537], [9.534, 0.76, 24.146], [4.236, 9.512, 22.188], [2.859, 0.718, 20.295], [1.45, 4.241, 18.893], [0.402, 4.255, 22.673], [1.842, 4.254, 24.199], [4.283, 7.76, 24.146], [8.239, 6.006, 23.773], [2.564, 9.461, 18.408], [7.093, 4.255, 24.201], [1.516, 2.505, 22.385], [9.138, 2.528, 20.019], [6.62, 7.886, 18.974], [2.88, 4.257, 20.31], [9.652, 6.722, 16.857], [5.407, 0.798, 20.449], [1.843, 0.754, 24.199], [0.089, 9.4, 18.537], [8.015, 2.26, 18.13], [0.086, 0.742, 20.481], [6.765, 2.507, 22.386], [2.987, 6.005, 23.774], [2.988, 9.504, 23.773], [5.652, 4.257, 22.674], [8.051, 6.592, 18.091], [9.195, 6.008, 20.155], [9.205, 9.537, 20.056], [1.515, 9.505, 22.384], [5.369, 6.309, 18.494], [5.399, 7.769, 20.596], [5.33, 9.45, 18.606], [8.131, 4.33, 19.883], [2.678, 6.009, 18.52], [5.37, 4.235, 20.398], [0.082, 2.593, 18.607], [5.34, 6.63, 13.902], [4.101, 2.502, 20.058], [0.402, 0.756, 22.673], [8.239, 2.506, 23.774], [9.534, 4.261, 24.143], [9.488, 2.512, 22.189], [7.867, 9.47, 18.499], [7.094, 7.755, 24.198], [0.403, 7.756, 22.671], [8.238, 9.505, 23.773], [1.843, 7.754, 24.197], [9.487, 9.515, 22.187], [9.486, 6.014, 22.188], [3.985, 9.526, 20.078], [1.66, 4.193, 16.766], [8.068, 0.792, 20.213], [1.453, 7.736, 18.976], [1.515, 6.004, 22.384], [1.374, 0.726, 18.885], [5.652, 7.756, 22.673], [2.907, 7.758, 20.347], [5.652, 0.755, 22.672], [0.054, 5.955, 18.648], [6.766, 6.005, 22.387], [9.534, 7.76, 24.144], [8.08, 7.743, 20.409], [2.988, 2.504, 23.775], [4.238, 2.511, 22.19], [4.283, 4.26, 24.146], [4.284, 0.757, 24.145], [4.236, 6.014, 22.189], [9.338, 7.785, 15.203], [9.964, 4.892, 12.848], [1.426, 4.158, 12.354], [8.212, 5.754, 13.893], [2.736, 5.956, 16.488], [6.632, 4.327, 17.952], [1.248, 0.99, 16.821], [1.595, 9.319, 15.843], [3.332, 2.421, 16.266], [0.109, 4.281, 20.559], [7.782, 3.191, 14.76], [6.397, 0.324, 16.572], [9.225, 9.2, 13.781], [1.141, 7.251, 16.857], [9.863, 2.643, 16.202], [3.204, 5.019, 13.554], [7.786, 10.354, 14.276], [2.608, 2.468, 18.59], [0.989, 2.531, 14.231]]}, "run_times": ["melt and quench of 2 cells with the learned potential PET-MAD, 64 runs (163 atoms): 2,132 to 4,833 s each on 4 vCPUs (AMD EPYC, Intel Xeon).", "r²SCAN relaxation, 127 runs (163 atoms): 269 to 2,180 s each on 16 vCPUs (AMD EPYC, Intel Xeon).", "HSE06 single point, 4 runs (163 atoms): 701 to 1,604 s each on 16 vCPUs (AMD EPYC, Intel Xeon)."]}